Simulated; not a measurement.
{"formula": "BaO", "space_group": "P6_3/mmc", "property": "point defect", "of": {"defect": "S on O's site"}, "method": {"name": "HSE06 supercell at one k-point, with the atoms held where r²SCAN left them after a search in PBEsol, and corrected for its size", "program": "VASP 6.6.1, with our DFT code for the band gap and the permittivities, and pydefect 0.10.1 for the correction", "known_error": "This sort of defect wasn't checked systematically, but donors' levels deeper than 0.1 eV were 0.3 eV from measured ones on average, and anion vacancies' 0.5 eV."}, "notes": ["Charges from +2 to −2 were calculated, in a supercell of 48 atoms whose images lie 10.1 Å apart. There, at one mean-value k-point, away from Γ, VASP relaxed 15 defect structures with PBEsol, and then, with r²SCAN, the best at each charge that the defect held. A relaxation stops, often at its first step in the second functional, once it is predicted to gain under 4 meV more in the first or 8 meV in the second, and that gain is counted. One that runs out of steps may have up to 50 meV left. The size correction (after Kumagai and Oba) uses a static permittivity of 16 to 38 by axis.", "An electron that might trap itself beside it wasn't sought. Only the nearest neighbours are listed, so longer bonds may be left out.", "The remaining notes are on the crystal's structure and ground state.", "A real form can lie above another if it is made at high pressure or temperature. DFT can also misrank two forms, as r²SCAN puts rutile above anatase, and hcp Co above bcc.", "The gap in r²SCAN is typically 20 to 30% too narrow, by our tests."], "caution": "Some of these results are doubtful; see the notes after them.", "structure": {"cell": {"a": 3.787, "c": 6.616}, "sites": [["Ba", "2c", "1/3", "2/3", 0.25], ["O", "2a", 0, 0, 0]], "relaxed_in": "r²SCAN", "starting_structure": "a calculated one from the Materials Project"}, "values": {"host_band_gap_eV": 3.81, "stable_charges": [2, 0], "transition_levels": [{"charges": "+2/0", "above_valence_band_eV": 0.82, "below_conduction_band_eV": 2.98}]}, "ground_state": {"method": "r²SCAN", "program": "our DFT code", "energy_above_hull_meV_per_atom": 15, "magnetic_order": "none"}, "notes_on_the_results": {"notes": ["VASP then ran HSE06 on four of the defect's structures and on the perfect cell, with the atoms held. Those are the states that were stable in r²SCAN or might become so, and the hybrid hasn't tested any other charge. The valence-band top is the perfect cell's highest level, moved by r²SCAN's step from its k-point to the true top, and the gap of 3.8 eV is HSE06's by our DFT code.", "As the Fermi level rises through the gap, the defect's charge goes from +2 to 0. (+2/0) lies 0.82 eV above the valence-band top and 2.98 eV below the conduction-band bottom. It takes more than one electron at once (negative U), and there the charge +1 lies 0.48 eV higher. No negative state was found to be stable in the gap.", "Counting from the valence-band top, the study from r²SCAN's energies, in the same gap, has (+2/0) at 0.74 eV.", "At a charge of 0, it has 6 Ba at 2.95 Å and 2 O at 3.35 Å, where O had 6 Ba at 2.74 Å and 2 O at 3.31 Å. At a charge of +2, it has 2 O at 1.73 to 3.37 Å and 3 Ba at 2.93 Å, where O had 6 Ba at 2.74 Å and 2 O at 3.31 Å, and lies 0.4 Å off the site, and one O atom has moved 1.2 Å towards the defect's site.", "HSE06 often makes so wide a gap too narrow, by a few tenths of an eV or, in the widest, by over 2 eV, so levels may lie further from one edge or both than is given, and one just inside the true gap may be missed.", "The remaining notes are on the crystal's structure and ground state.", "The crystal lies 15 meV per atom above another structure of this formula, a measured one (COD 9008599) in space group Fm-3m."]}, "run_times": {"this_property": ["Our DFT code, r²SCAN single point (4 atoms, 144 k-points): 4 s on 4 vCPUs (Intel Xeon).", "Our DFT code, HSE06 single point with band energies (4 atoms, 144 k-points, bands at 1 k-point): 7 s on 16 vCPUs (AMD EPYC).", "Our DFT code, r²SCAN single point with band energies (4 atoms, 320 k-points, bands at 4 k-points): 7 s on 4 vCPUs (Intel Xeon Platinum 8259CL).", "Our DFT code, r²SCAN DFPT Γ-point phonons, permittivity and Born charges with their ground state (4 atoms, 196 k-points, 196-point k-mesh for the density and further k-points of its own for the field's response): 15 s on 4 vCPUs (Intel Xeon 6975P-C).", "pydefect, finite-size charge corrections, 23 runs: 2 to 6 s each on 4 vCPUs, summing to 62 s.", "Its runs, timed or not, include those on the perfect crystal, and the semilocal search for the defect's structures."]}}